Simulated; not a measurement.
{"formula": "Ti6ZnSn", "space_group": "P-6m2", "property": "plasma frequency and Fermi velocity", "method": {"name": "r²SCAN", "program": "The DFT code and BoltzTraP2 26.3.1", "known_error": "In our tests on 28 metals, its plasma frequencies missed the measured ones by 13% in the median and were mostly too high, most of all in the magnets Fe and FeSn, at 1.7 and 2.6 times the measured."}, "notes": ["BoltzTraP2 interpolated the bands from 840 irreducible k-points. The sums over the Fermi surface are at 300 K, without spin–orbit coupling. The plasma frequency is Drude's, unscreened. All electrons are taken to have one mean free path λ, which isn't calculated. Correlations that make electrons heavier are left out.", "These are the figures of the magnetic order that is given, and can change much with that order."], "caution": "The crystal's structure or ground state is in some doubt; see the notes after the results.", "structure": {"cell": {"a": 5.79, "c": 4.725}, "sites": [["Ti", "3j", 0.4999, 0.5001, 0], ["Ti", "3k", 0.8354, 0.1646, 0.5], ["Zn", "1a", 0, 0, 0], ["Sn", "1d", "1/3", "2/3", 0.5]], "relaxed_in": "r²SCAN", "starting_structure": "a calculated one from the Alexandria database"}, "values": {"plasma_frequency_eV": 1.61, "rms_fermi_velocity_1e5_m_per_s": 2.03, "resistivity_times_mean_free_path_1e-16_ohm_m2": 41.1, "lowest_plasma_frequency_eV": 1.4, "highest_plasma_frequency_eV": 1.97, "resistivity_times_mean_free_path_along_best_axis_1e-16_ohm_m2": 30.4, "resistivity_times_mean_free_path_along_worst_axis_1e-16_ohm_m2": 50.0, "spin_polarisation_of_current_percent": 27}, "ground_state": {"method": "r²SCAN", "program": "dft", "energy_above_hull_meV_per_atom": 30, "magnetic_order": "ferrimagnetic", "kind_of_order_is_decided_in_this_method": false}, "notes_on_the_results": {"notes": ["The plasma frequency is 1.40 eV in the ab plane and 1.97 along c, with a root mean square of 1.61.", "The resistivity times λ is 50.0 × 10⁻¹⁶ Ω m² in the ab plane and 30.4 along c, with a harmonic mean of 41.1.", "The mean plasma frequency is 1.29 eV for the majority spin and 0.97 eV for the minority spin, which add in squares. In these sums the two spins have 0.22 and 0.19 states per eV and atom, with root-mean-square velocities of 2.23 and 1.79 × 10⁵ m/s. With one relaxation time, the current's spin polarisation is 27%, in favour of the majority spin.", "The remaining notes are on the crystal's structure and ground state.", "DFT often gives a metal weak moments that the real one lacks, so this one's may not be real."]}, "run_times": {"this_property": ["r²SCAN single point with band energies, 7 runs (8 atoms, 1,100 k-points, spin-polarised): from 14 s (bands at 60 k-points) to 67 s (bands at 840 k-points) on 16 vCPUs (AMD EPYC), summing to 3.9 min.", "BoltzTraP2, band interpolation and Boltzmann transport, 4 runs (8 atoms, 17 bands): from 6 s (60 irreducible k-points) to 13 s (840 irreducible k-points) on 4 vCPUs (AMD EPYC), summing to 32 s.", "Together these used 64 vCPU-minutes."]}}